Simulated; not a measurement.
{"title": "On fluorinated monoclinic ZrO₂(-111), with 18.0 F per nm², one Zr atom takes 4 C₂H₅ in exchange for the surface's halide", "sort": "ligand exchange", "process": "A model of a step in thermal atomic layer etching. Materials and reagents are varied systematically, so this pair needn't be a known or workable etch.", "surface": "fluorinated monoclinic ZrO₂(-111), with 18.0 F per nm². The reacting atom is one of the top Zr atoms, chosen for its bonds to F. As prepared it has 5 F and 3 O as neighbours, of which 1 F is terminal. But the starting surface here is a rebuilt form that a search found, 0.85 eV below the prepared one in r²SCAN+rVV10, in which the Zr atom has already come out onto the surface, 6.4 Å from its site, and has 6 F as neighbours. An O and an F have also traded sites 8 Å from that atom, which gives 0.2 eV of that gain.", "notation": "Each energy is that of its equation's right side less the left, so it's negative where energy is released. What isn't in square brackets is a gas.", "series": [{"series": "On fluorides and fluorinated surfaces, a metal atom takes 4 C₂H₅ in exchange for the surface's halide", "what_changes": "the surface", "here": "fluorinated monoclinic ZrO₂(-111), with 18.0 F per nm²"}, {"series": "On fluorinated monoclinic ZrO₂(-111), with 18.0 F per nm², one Zr atom takes 4 of an anionic ligand in exchange for the surface's halide", "what_changes": "the ligand", "here": "C₂H₅"}, {"series": "On fluorinated monoclinic ZrO₂(-111), with 18.0 F per nm², one Zr atom takes one C₂H₅ after another", "what_changes": "their number", "here": 4}, {"series": "On fluorides and fluorinated surfaces, a metal atom takes as many C₂H₅ as its valence", "what_changes": "the surface", "here": "fluorinated monoclinic ZrO₂(-111), with 18.0 F per nm²"}], "method": {"slab": "The slab was cut from the bulk crystal, with 3 trilayers, of which the lowest is held. Some of the top layer's O were each exchanged for two F, at places that were sought with the learned potential PET-MAD and ranked in r²SCAN+rVV10. That layer is an oxyfluoride, with about a quarter of the F below the surface. Its back has the same ending, which is held too. For this record DFT relaxed all but the 48 held atoms of the slab's 132 (Zr₃₆O₄₈F₄₈), in a periodic cell of 11.97 by 12.18 Å at 114° (1.33 nm²) that is 30 Å high.", "dft": "Plane-wave PAW DFT in our DFT code, with a cutoff of 570 eV (around which the plane waves fade out), the Γ point alone, Gaussian smearing of 0.02 eV and a dipole correction. Each gas is one molecule in a box, at the same cutoff. Structures were converged on r²SCAN+rVV10's own forces, to 0.03 eV/Å unless a doubt says otherwise, by our optimiser, in which a learned potential only chooses the next point. Each energy is then a single point with a search for lower electronic states, magnetic ones included. The values in HSE06-D3(BJ), rev-vdW-DF2, RPBE and ωB97M-V are such single points on r²SCAN+rVV10's structures, and not those methods' own minima or saddles. RPBE has no dispersion term, so can put a state that dispersion binds, as it does a large adsorbed molecule, far too high.", "search": "Each changed surface was searched with the potential PET-MAD-S 1.6, learned from r²SCAN without spin, with D3(BJ) added, in 480 to 768 relaxations from random starts, short hot dynamics, ligands placed anew and hops of anions. Only forms in which every ligand is whole and bonded to the reacting atom, and no other metal atom has moved by over 1.6 Å, were counted. Those counts include a deeper search, from new starts and with more moves of anions, for the starting surface, the surface with 3 C₂H₅ on its Zr atom and 3 F fewer, the surface with 4 C₂H₅ on its Zr atom and 4 F fewer and the surface without its Zr atom and 4 F. The prepared surface stays the start unless DFT puts another form over 0.1 eV lower. For the surface with 3 C₂H₅ on its Zr atom and 3 F fewer, DFT also relaxed a form that was found from another start, or on the matching slab of Hf. A further search began from a form of the state before that DFT had relaxed. The vacancy was also searched without the limit on moves, which found nothing over 0.1 eV below the given form. More starts were then made from these states' forms and their relatives' (with other ligands, or more or fewer, on this slab or a like one), and most were first relaxed and ranked with a second learned potential. Such a start led DFT to the given form of [the starting surface], [the surface with 3 C₂H₅ on its Zr atom and 3 F fewer], [the surface with 4 C₂H₅ on its Zr atom and 4 F fewer] and [the surface without its Zr atom and 4 F]. This record's counts and times leave out that ranking, and the starts that weren't kept. Molecules' shapes and spins were searched with the learned potential OrbMol-v2. DFT relaxed the lowest one or few of each, and its own lowest is given. A lower form may exist."}, "known_errors": ["This sort missed our check against the temperatures at which chlorosilanes and TiCl₄ begin to etch fluoride powders, which tests only an order. Over 17 cases, the energy of an atom's whole removal from one flat face in r²SCAN+rVV10 put 28 of 38 like pairs (74%) in the measured order, where the mark was 75% and chance gives 50%. Those cases rest on seven slabs, and no other ligand or sort of surface was tested.", "A search with twice the effort and another seed led DFT to a form of one of the changed surfaces over 0.1 eV lower in 11 of 46 repeated cases (by up to 1.33 eV). Those repeats were made without any deeper search. On halides, slabs with 1.5 to 2.1 times the atoms changed 12 cases' energies by 0.076 eV on average (2.1% of their mean size), and by at most 0.22. VASP, on the same structures and where it found the same total moments, changed 26 cases' energies by 0.035 eV on average (1.3% of their mean size), and by at most 0.18. A finer k-mesh changed 24 cases' energies by 0.007 eV on average (0.2% of their mean size), and by at most 0.08.", "With two or more ligands on the atom, one search alone can miss a far lower form. ", "Molecules and crystals passed our check of the changes between like cases, against measured or tabulated enthalpies, which include the vibrations that these energies lack. r²SCAN+rVV10's mean errors, with their shares of the enthalpies' mean size, were 0.17 eV (5%) for 19 sublimations of halides, 0.10 eV (9%) for 13 gaseous dimers and adducts, 0.31 eV (33%) for 9 gas reactions that each exchange two to four F for Cl (half of it from InF₃ alone) and 0.33 eV (35%) for 4 reactions that form gaseous acetylacetonates. In the first two groups its values mostly lie above the enthalpies. On r²SCAN+rVV10's structures the four shares were 4, 8, 50 and 52% in HSE06-D3(BJ); 11, 10, 39 and 46% in rev-vdW-DF2; 43, 42, 41 and 53% in RPBE; 4, 5, 35 and 24% in ωB97M-V.", "Energies are electronic ones, extrapolated to no smearing, with no zero-point, thermal or entropy terms and no spin–orbit coupling. They hold for this slab and coverage, and the slab's size wasn't varied for this case.", "These are differences between minima. No barrier was calculated, nor any decomposition of the ligands, and each gas is the one written molecule, though some would condense or form larger ones."], "doubts": ["Some of these results are doubtful; see the notes after them."], "values": [{"quantity": "energy to take up the last ligand from its acid", "definition": "[the surface with 3 C₂H₅ on its Zr atom and 3 F fewer] + C₂H₆ → [the surface with 4 C₂H₅ on its Zr atom and 4 F fewer] + HF", "eV": {"r²SCAN+rVV10": 3.02, "ωB97M-V": 2.98}}, {"quantity": "energy for the atom to leave with its ligands", "definition": "[the surface with 4 C₂H₅ on its Zr atom and 4 F fewer] → [the surface without its Zr atom and 4 F] + Zr(C₂H₅)₄", "eV": {"r²SCAN+rVV10": 2.71, "HSE06-D3(BJ)": 2.71, "rev-vdW-DF2": 2.07, "ωB97M-V": 2.89}}, {"quantity": "energy for the atom to leave as its plain halide", "definition": "[the starting surface] → [the surface without its Zr atom and 4 F] + ZrF₄", "eV": {"r²SCAN+rVV10": 2.66, "HSE06-D3(BJ)": 2.46, "rev-vdW-DF2": 2.09, "RPBE": 0.89, "ωB97M-V": 2.71}, "agreement": "The 4 methods with dispersion agree on the sign, and span 0.62 eV, or 23% of r²SCAN+rVV10's value. RPBE, without dispersion, has the same sign as r²SCAN+rVV10."}, {"quantity": "energy of the whole removal from this site", "definition": "[the starting surface] + 4 C₂H₆ → [the surface without its Zr atom and 4 F] + Zr(C₂H₅)₄ + 4 HF", "eV": {"r²SCAN+rVV10": 12.95, "HSE06-D3(BJ)": 12.31, "rev-vdW-DF2": 12.19, "RPBE": 11.24, "ωB97M-V": 12.89}, "agreement": "The 4 methods with dispersion agree on the sign, and span 0.76 eV, or 6% of r²SCAN+rVV10's value. RPBE, without dispersion, has the same sign as r²SCAN+rVV10."}, {"quantity": "energy to take up the last ligand from another reagent", "definition": "[the surface with 3 C₂H₅ on its Zr atom and 3 F fewer] + Zn(C₂H₅)₂ → [the surface with 4 C₂H₅ on its Zr atom and 4 F fewer] + ZnF(C₂H₅)", "eV": {"r²SCAN+rVV10": 1.7, "HSE06-D3(BJ)": 1.59, "rev-vdW-DF2": 1.63, "RPBE": 2.0, "ωB97M-V": 1.72}, "agreement": "The 4 methods with dispersion agree on the sign, and span 0.13 eV, or 8% of r²SCAN+rVV10's value. RPBE, without dispersion, has the same sign as r²SCAN+rVV10."}, {"quantity": "energy of the whole removal from this site by that reagent", "definition": "[the starting surface] + 4 Zn(C₂H₅)₂ → [the surface without its Zr atom and 4 F] + Zr(C₂H₅)₄ + 4 ZnF(C₂H₅)", "eV": {"r²SCAN+rVV10": 7.68, "HSE06-D3(BJ)": 7.44, "rev-vdW-DF2": 7.12, "RPBE": 6.11, "ωB97M-V": 7.85}, "agreement": "The 4 methods with dispersion agree on the sign, and span 0.73 eV, or 10% of r²SCAN+rVV10's value. RPBE, without dispersion, has the same sign as r²SCAN+rVV10."}], "notes": ["In the search for the surface with 3 C₂H₅ on its Zr atom and 3 F fewer, the learned potential met a form 1.18 eV below the given one, in which a ligand broke up or bonded to another atom than a metal's, and which DFT didn't calculate. That potential is unreliable where electrons pass to such a metal: it put a hydride on ZrF₄ 2.2 eV lower with its H moved to an F, which in r²SCAN+rVV10 is 2.7 eV higher.", "With 3 C₂H₅, a form with a ligand on a neighbouring atom may lie lower.", "With 3 C₂H₅, 1 of the surface's own O has changed site. That state's energy includes this, on which the methods can differ much.", "With 3 C₂H₅, the Zr atom has moved 6.4 Å from its place in the rebuilt surface.", "In the search for the surface with 4 C₂H₅ on its Zr atom and 4 F fewer, the learned potential met a form 1.80 eV below the given one, in which a ligand broke up or bonded to another atom than a metal's, and which DFT didn't calculate. That potential is unreliable where electrons pass to such a metal: it put a hydride on ZrF₄ 2.2 eV lower with its H moved to an F, which in r²SCAN+rVV10 is 2.7 eV higher.", "With 4 C₂H₅, a form with a ligand on a neighbouring atom may lie lower.", "With 4 C₂H₅, 1 of the surface's own O has changed site. That state's energy includes this, on which the methods can differ much.", "With 4 C₂H₅, the Zr atom has moved 6.5 Å from its place in the rebuilt surface.", "With 4 C₂H₅, a ligand is mainly bonded to a neighbouring Zr atom."], "states": {"about": "All of these are r²SCAN+rVV10's, unless a key names another method. An atom's number is its place in the cell, and a bonded neighbour is any atom within about 1.3 times the sum of the covalent radii. A slab's gap and edges are those of the whole thin slab at its k-points, surface states and underside included, so they aren't the material's own. Where a molecule has no bound empty level, its LUMO is a state of its box. The dipole is the whole cell's, and is positive where its positive end is on top. Numbers differ from state to state. Positions are those of the reacting atom, its ligands and their bonded neighbours, or of the atoms around a vacancy, with the vacuum along +z.", "each": [{"state": "the starting surface", "formula": "Zr₃₆O₄₈F₄₈", "other_starts_relaxed_by_dft_lie_higher_by_eV": [0.19, 0.33, 0.33, 0.37, 0.37, 0.43, 0.43, 0.85], "bonded_neighbours_Å": {"Zr112": "F128 1.89, F131 1.89, F95 1.90, F124 2.22, F130 2.22, F127 2.24"}, "bonds_that_tie_it_to_the_surface_Å": {"Zr112": [2.22, 2.22, 2.24]}, "bader_charges_e": {"Zr112": 2.82}, "gap_eV": {"r²SCAN+rVV10": 4.6, "HSE06-D3(BJ)": 5.74}, "band_edges_from_the_vacuum_eV": {"r²SCAN+rVV10": {"highest_filled": -9.79, "lowest_empty": -5.18}, "HSE06-D3(BJ)": {"highest_filled": -10.65, "lowest_empty": -4.91}}, "dipole_e_Å": -0.2, "positions_Å": "F95 0.27 -3.77 18.82; Zr112 -0.48 -2.16 18.16; F124 -1.20 -0.70 16.65; F127 0.88 -2.41 16.40; F128 -1.99 -1.82 19.26; F130 -1.85 -3.40 16.92; F131 0.73 -0.84 18.77"}, {"state": "the surface with 3 C₂H₅ on its Zr atom and 3 F fewer", "formula": "Zr₃₆C₆H₁₅O₄₈F₄₅", "other_starts_relaxed_by_dft_lie_higher_by_eV": [0.55, 0.83, 0.97, 0.99, 0.99, 2.02, 2.04, 2.08, 2.38], "bonded_neighbours_Å": {"Zr111": "H141 2.17, H135 2.26, F129 2.17, F127 2.19, F124 2.26, C130 2.22, C144 2.25, C137 2.44, C131 2.65, C138 2.66"}, "bonds_that_tie_it_to_the_surface_Å": {"Zr111": [2.17, 2.19, 2.26]}, "ligands'_bonds_to_metal_atoms_Å": ["C₂H₅: C130–Zr111 2.22, C131–Zr111 2.65", "C₂H₅: C137–Zr106 2.42, C137–Zr111 2.44, C138–Zr111 2.66, H141–Zr111 2.17", "C₂H₅: C144–Zr111 2.25"], "rise_from_its_starting_place_Å": -0.51, "bader_charges_e": {"Zr111": 2.34, "C130": -0.36, "C137": -0.53, "C144": -0.42, "sum over the ligands": -1.29}, "gap_eV": {"r²SCAN+rVV10": 1.82, "HSE06-D3(BJ)": 2.69}, "dipole_e_Å": 0.51}, {"state": "the surface with 4 C₂H₅ on its Zr atom and 4 F fewer", "formula": "Zr₃₆C₈H₂₀O₄₈F₄₄", "other_starts_relaxed_by_dft_lie_higher_by_eV": [0.75, 1.72, 1.8, 2.0, 2.02, 2.09, 3.15], "bonded_neighbours_Å": {"Zr111": "H133 2.15, H139 2.22, H149 2.25, F127 2.20, F124 2.20, C143 2.22, C150 2.27, C129 2.39, C130 2.63, C144 2.65, C136 2.74"}, "bonds_that_tie_it_to_the_surface_Å": {"Zr111": [2.2, 2.2]}, "ligands'_bonds_to_metal_atoms_Å": ["C₂H₅: C129–Zr106 2.45, C129–Zr111 2.39, C130–Zr111 2.63, H133–Zr111 2.15", "C₂H₅: C136–Zr111 2.74, C136–Zr113 2.29, H139–Zr111 2.22", "C₂H₅: C143–Zr111 2.22, C144–Zr111 2.65", "C₂H₅: C150–Zr111 2.27"], "rise_from_its_starting_place_Å": -0.41, "bader_charges_e": {"Zr111": 2.28, "C129": -0.53, "C136": -0.41, "C143": -0.36, "C150": -0.41, "sum over the ligands": -1.74}, "gap_eV": {"r²SCAN+rVV10": 2.15, "HSE06-D3(BJ)": 3.01}, "band_edges_from_the_vacuum_eV": {"r²SCAN+rVV10": {"highest_filled": -5.98, "lowest_empty": -3.83}, "HSE06-D3(BJ)": {"highest_filled": -6.57, "lowest_empty": -3.56}}, "dipole_e_Å": 0.76, "positions_Å": "Zr106 -4.37 2.03 14.68; Zr111 -5.48 1.97 17.75; Zr113 -7.67 -0.18 15.07; F124 -6.98 3.25 16.77; F127 -4.28 0.74 16.39; C129 -3.80 3.30 16.69; C130 -2.95 2.70 17.82; H131 -3.05 3.57 15.93; H132 -4.25 4.24 16.98; H133 -3.47 1.99 18.52; H134 -2.14 2.09 17.41; H135 -2.55 3.46 18.48; C136 -7.42 0.09 17.34; C137 -8.11 -0.94 18.24; H138 -7.78 1.10 17.59; H139 -6.34 -0.06 17.49; H140 -7.80 -1.95 17.97; H141 -9.19 -0.88 18.13; H142 -7.87 -0.79 19.30; C143 -5.51 3.63 19.23; C144 -6.85 3.12 19.71; H145 -4.75 3.62 20.00; H146 -5.58 4.61 18.77; H147 -6.84 2.76 20.73; H148 -7.66 3.83 19.57; H149 -7.23 2.22 19.14; C150 -4.98 0.57 19.47; C151 -4.21 -0.70 19.06; H152 -4.45 1.09 20.27; H153 -5.95 0.28 19.90; H154 -4.75 -1.29 18.31; H155 -3.24 -0.46 18.63; H156 -4.04 -1.36 19.91"}, {"state": "C₂H₆", "formula": "C₂H₆", "bonded_neighbours_Å": {"H1": "C2 1.09"}, "bader_charges_e": {"H1": -0.02, "C2": 0.06}}, {"state": "HF", "formula": "HF", "bonded_neighbours_Å": {"H1": "F2 0.92"}, "bader_charges_e": {"H1": 0.72, "F2": -0.72}}, {"state": "the surface without its Zr atom and 4 F", "formula": "Zr₃₅O₄₈F₄₄", "other_starts_relaxed_by_dft_lie_higher_by_eV": [0.06, 0.09, 0.1, 0.12, 0.15, 1.17, 1.21, 1.3, 1.33, 1.37], "bonded_neighbours_Å": {"F123": "Zr105 1.89", "F126": "Zr111 1.89", "F121": "Zr102 1.89", "Zr105": "F123 1.89, F99 2.23, O92 2.12, O109 2.15, O89 2.19, O86 2.23, O79 2.25", "F124": "Zr106 1.90", "Zr112": "F127 1.88, F117 2.12, F100 2.24, F114 2.41, O85 2.06, O109 2.15, O89 2.16", "Zr106": "F124 1.90, F119 2.19, O88 2.11, O108 2.13, O85 2.16, O91 2.25, O80 2.30"}, "gap_eV": {"r²SCAN+rVV10": 4.55, "HSE06-D3(BJ)": 5.69}, "dipole_e_Å": 0.01, "positions_Å": "Zr105 8.45 9.46 14.56; Zr106 14.61 13.20 14.60; Zr112 11.37 10.92 15.24; F121 5.50 10.90 16.69; F123 8.24 9.57 16.44; F124 14.81 12.93 16.47; F126 4.81 7.33 17.01"}, {"state": "Zr(C₂H₅)₄", "formula": "ZrC₈H₂₀", "bonded_neighbours_Å": {"Zr1": "C9 2.22, C16 2.22, C23 2.23, C2 2.23"}, "bader_charges_e": {"Zr1": 2.15, "C2": -0.44, "C9": -0.45, "C16": -0.45, "C23": -0.44}, "homo_lumo_gap_eV": {"r²SCAN+rVV10": 4.09, "HSE06-D3(BJ)": 5.08}, "positions_Å": "Zr1 10.22 9.96 9.69; C2 10.23 9.70 7.47; C3 11.42 8.76 7.24; H4 10.33 10.62 6.88; H5 9.30 9.21 7.16; H6 12.38 9.26 7.43; H7 11.47 8.37 6.22; H8 11.40 7.89 7.90; C9 8.77 11.54 10.28; C10 7.38 10.92 10.13; H11 8.90 12.37 9.57; H12 8.92 11.96 11.28; H13 7.25 10.42 9.17; H14 6.57 11.66 10.20; H15 7.18 10.17 10.90; C16 9.57 8.04 10.60; C17 8.69 7.16 9.70; H18 10.47 7.49 10.92; H19 9.03 8.29 11.52; H20 9.22 6.86 8.78; H21 7.78 7.68 9.38; H22 8.37 6.23 10.19; C23 12.27 10.54 10.33; C24 12.64 11.75 9.46; H25 12.26 10.81 11.39; H26 13.01 9.74 10.22; H27 11.90 12.55 9.55; H28 12.70 11.49 8.40; H29 13.60 12.19 9.73"}, {"state": "ZrF₄", "formula": "ZrF₄", "bonded_neighbours_Å": {"Zr1": "F5 1.90, F3 1.90, F2 1.90, F4 1.90"}, "bader_charges_e": {"Zr1": 2.75, "F5": -0.69}}, {"state": "Zn(C₂H₅)₂", "formula": "ZnC₄H₁₀", "bonded_neighbours_Å": {"Zn1": "C2 1.93, C9 1.93"}, "bader_charges_e": {"Zn1": 0.78, "C9": -0.31}}, {"state": "ZnF(C₂H₅)", "formula": "ZnC₂H₅F", "bonded_neighbours_Å": {"Zn1": "F2 1.74, C3 1.90"}, "bader_charges_e": {"Zn1": 0.99, "F2": -0.72, "C3": -0.27}}]}, "notes_on_the_results": {"doubts": ["In the surface with 3 C₂H₅ on its Zr atom and 3 F fewer, 3 atoms that lay over 6 Å from the site have moved by over 0.9 Å, so its energy includes a wider rearrangement, and may depend on the cell.", "In the surface with 4 C₂H₅ on its Zr atom and 4 F fewer, 3 atoms that lay over 6 Å from the site have moved by over 0.9 Å, so its energy includes a wider rearrangement, and may depend on the cell."]}, "run_times": ["r²SCAN+rVV10 relaxation in our DFT code, with the learned potential PET-MAD choosing the steps, 71 runs (127 to 156 atoms): 41 to 1,830 s each on 16 vCPUs (AMD EPYC, AMD EPYC 9755, Intel Xeon).", "r²SCAN+rVV10 single point in our DFT code, with a search for lower electronic states, 71 runs (127 to 156 atoms): 79 to 787 s each on 16 vCPUs (AMD EPYC, AMD EPYC 9755, Intel Xeon, Intel Xeon 6975P-C).", "search for low forms with the learned potential PET-MAD and D3(BJ), 18 runs (127 to 156 atoms): 1,293 to 6,756 s each on 16 vCPUs (AMD EPYC, Intel Xeon).", "search for low forms with the learned potential PET-MAD and D3(BJ), 2 runs (132 atoms): 2,909 to 4,368 s each on 32 vCPUs (AMD EPYC, Intel Xeon).", "rev-vdW-DF2 single point in our DFT code, with a search for lower electronic states, 5 runs (127 to 156 atoms): 92 to 159 s each on 16 vCPUs (AMD EPYC 9755).", "RPBE single point in our DFT code, with a search for lower electronic states, 5 runs (127 to 156 atoms): 79 to 166 s each on 16 vCPUs (AMD EPYC 9755).", "HSE06-D3(BJ) single point in our DFT code, with a search for lower electronic states, 5 runs (127 to 156 atoms): 18 to 23 s each on one H100.", "ωB97M-V single point in our DFT code, with a search for lower electronic states, 5 runs (127 to 156 atoms): 46 to 52 s each on one H100.", "search for a molecule's low forms with the learned potential OrbMol-v2, 6 runs (2 to 29 atoms): 11 to 229 s each on 8 vCPUs (AMD EPYC, Intel Xeon).", "r²SCAN+rVV10 relaxation of a molecule in our DFT code, with the learned potential OrbMol-v2 choosing the steps, 6 runs (2 to 29 atoms): 12 to 119 s each on 16 vCPUs (AMD EPYC).", "r²SCAN+rVV10 single point of a molecule in our DFT code, with a search for lower electronic states, 5 runs (2 to 15 atoms): 32 to 51 s each on 8 vCPUs (AMD EPYC).", "rev-vdW-DF2 single point of a molecule in our DFT code, with a search for lower electronic states, 5 runs (2 to 15 atoms): 18 to 36 s each on 8 vCPUs (AMD EPYC).", "RPBE single point of a molecule in our DFT code, with a search for lower electronic states, 5 runs (2 to 15 atoms): 9 to 18 s each on 8 vCPUs (AMD EPYC).", "HSE06-D3(BJ) single point of a molecule in our DFT code, with a search for lower electronic states, 2 runs (2 to 8 atoms): 19 to 24 s each on 8 vCPUs (AMD EPYC).", "ωB97M-V single point of a molecule in our DFT code, with a search for lower electronic states, 2 runs (2 to 8 atoms): 65 to 66 s each on 8 vCPUs (AMD EPYC).", "r²SCAN+rVV10 single point of a molecule in our DFT code, with a search for lower electronic states (29 atoms): 80 s on 16 vCPUs (AMD EPYC).", "rev-vdW-DF2 single point of a molecule in our DFT code, with a search for lower electronic states (29 atoms): 58 s on 16 vCPUs (Intel Xeon).", "RPBE single point of a molecule in our DFT code, with a search for lower electronic states (29 atoms): 38 s on 16 vCPUs (AMD EPYC).", "HSE06-D3(BJ) single point of a molecule in our DFT code, with a search for lower electronic states (29 atoms): 106 s on 16 vCPUs (AMD EPYC).", "ωB97M-V single point of a molecule in our DFT code, with a search for lower electronic states (29 atoms): 311 s on 16 vCPUs (AMD EPYC).", "HSE06-D3(BJ) single point of a molecule in our DFT code, with a search for lower electronic states, 3 runs (5 to 15 atoms): 10 to 13 s each on one H200.", "ωB97M-V single point of a molecule in our DFT code, with a search for lower electronic states, 3 runs (5 to 15 atoms): 14 to 20 s each on one H200."]}